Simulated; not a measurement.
{"property": "core-level binding energies and their shifts (XPS)", "surface": "bare β-Si₃N₄(0001)", "species": "pyridine (pyridine), adsorbed whole. Its N is bonded to 1 Si of the surface; 2 of its C are each bonded to 1 Si of the surface; 3 of its C are each bonded to 1 N of the surface.", "structure_from": "r²SCAN+rVV10 in our DFT code relaxed it, after a search with a learned potential. It's the lowest structure found in which the adsorbate stays whole, and its reactions, which may lead lower, weren't searched for. In that functional it lies at -4.90 eV from the clean slab and the free adsorbate.", "series": ["Core levels after adsorption of pyridine on β-Si₃N₄(0001), changing how the surface is ended"], "slab": "The slab was cut from the bulk crystal, with five atomic planes. Its lowest layers are held at the bulk's places, and their cut bonds are capped with H. Its top was annealed with the learned potential PET-MAD-S 1.6, and r²SCAN+rVV10 then chose among several forms. Here its cell has 45 Si, 61 N, 23 H and 5 C in all, on 1.50 nm², which makes 0.67 of the added species per nm². This is the cleaved face, whose threefold Si and twofold N atoms have states in the gap. The crystal's own narrow channels run straight through the slab, to its held back. The clean face is metastable, as a rearranged form of a slab of 123 atoms lies about 1.5 eV lower in r²SCAN+rVV10.", "definition": "A binding energy is the energy that takes one electron out of that atom's core shell, with the other electrons relaxed and the nuclei held, as in the main line of an X-ray photoelectron spectrum (XPS). It counts from the clean face's vacuum level, with the substrate's own lines held where they are on the clean face, as spectra are aligned in practice. A measured spectrum counts from the sample's Fermi level, and so lies several eV lower, so it's the distances between the lines here, the substrate's included, that compare with one. A shift is this line less the other, so that a positive one is a higher binding energy. Its initial-state part is the change in the depth of the shell's Kohn–Sham level without a hole, and its final-state part is the rest, which is negative where the hole is better screened. Satellites, multiplets and vibrations are left out.", "method": "Plane-wave PAW DFT in VASP 6.6.1, in r²SCAN, HSE06 and PBEsol, all on that one structure, with a cutoff of 450 eV, real-space projectors, Gaussian smearing of 0.05 eV, the Γ point, and the Coulomb kernel cut off across the vacuum. The PAW files are Si_GW, N_GW, H and C. Each energy is the difference of two self-consistent total energies, with and without the hole (ΔSCF). The hole is spherical and has no spin, and the rest of the core is frozen. The runs have no spin. The electron leaves the slab. Our own classical correction turns the thin slab, with a hole in every cell, into a thick solid with one hole. It treats the hole as a charge in a layered dielectric (after Komsa and Pasquarello, Phys. Rev. Lett. 110, 095505, 2013), whose permittivity is the slab's own answer to a field in r²SCAN. With a hole the bands' fillings are held, with few or no empty bands, so VASP's warnings of too few bands and of their order are expected. The energy is minimised until a step gains under 3 meV, or for at most 16 steps (twice, if those still gain over 30), in PBEsol from the ground state's orbitals, and then in each other functional from the last one's. That aims at the state which grows out of the ground state, though where the hole pulls an empty level down, electrons can drift into it. Charges are Bader's, from critic2, and count the hole's own. They're only a rough guide to a shift, since a hole makes its atom's basin swell, and the border between two atoms of one element moves easily. So a species' gain of Bader electrons overstates what the hole draws from the slab, most of all where its atom is bonded to the surface. A bond here is a distance within about 0.4 Å of the sum of two covalent radii.", "scale": "The calculation gives only differences, so each functional is made to match one measured line of each element, which no shift depends on: N 1s at 405.52 eV in NH3 gas (as given by Jana and Herbert, 2023); C 1s at 290.84 eV in CH4 gas (as given by Wang and Chong, 2025); Si 2p3/2 at 107.1 eV in SiH4 gas (our estimate from the 107.3 eV that Ozaki et al., 2016 give for Si 2p, which we take for the doublet's centre).", "known_errors": "Our lab check was on OH, water and small molecules on oxides, half of them on TiO₂. r²SCAN missed 14 measured shifts between two lines of one element in one sample by 0.30 eV on average, or 11% of their mean size (HSE06 by 0.31 eV and PBEsol by 0.29 eV), and by 1.1 at most, and had the right sign in 14 of the 14 of 0.2 eV or more. It missed 4 distances between lines of unlike elements by 0.34 eV on average, or 0.16% (HSE06 by 0.26 eV and PBEsol by 0.53 eV), and by 0.5 at most. That met our own marks. It had no case like this one, with such a species on this sort of substrate, so these values' errors may be larger. On the molecules by which we chose the PAW files, r²SCAN's shifts differed on average from those of all-electron PySCF, whose whole core relaxes, by 0.04 eV for N (1%; 8 molecules; 0.02 eV in the final-state part alone), 0.05 eV for C (1%; 10 molecules; 0.03 eV in the final-state part alone) and 0.18 eV for Si (7%; 6 molecules; 0.11 eV in the final-state part alone). In tests on a few insulators and semiconductors, a line moved by 0.03 eV on average and 0.16 at most with the holes twice as far apart, at the same coverage (21 holes, in PBEsol); by 0.03 eV on average and 0.10 at most with a thicker slab (9 holes, in PBEsol); by 0.01 eV on average and 0.08 at most with a finer k-mesh (15 holes, in PBEsol); by 0.03 eV on average and 0.13 at most with a cutoff of 600 eV and exact projectors (9 holes, in r²SCAN). Between our thin slabs of one compound, the distance of the substrate's own lines from each other varies by up to about 0.4 eV (0.7 in SrTiO₃). No shift of a surface species from a free molecule was checked against measurements, and such a one also has the error of the face's vacuum level. The lines are for this coverage, and include the field of the species in the other cells. In three PBEsol tests outside metals, a quarter of the coverage moved a line by 0.14 to 0.37 eV, or 14 to 27% of the species' change to the vacuum level. A line also depends on its structure: bonds 0.02 Å shorter moved one molecule's Hf 4f by 0.22 eV.", "substrate": {"about": "Its own lines are of a hole on one atom near the clean slab's middle, which is only 3 Å under its outermost atoms, moved by their initial-state shifts to the mean of that element's atoms there.", "binding_energy_eV": {"Si 2p3/2": {"r²SCAN": 106.81, "HSE06": 106.81, "PBEsol": 106.73}, "N 1s": {"r²SCAN": 402.64, "HSE06": 402.66, "PBEsol": 402.81}}, "standard_deviation_of_those_atoms'_levels_in_r²SCAN_eV": {"Si": 0.15, "N": 0.25}, "electronic_permittivity_in_the_slab's_middle_in_r²SCAN": 4.2, "change_of_the_vacuum_level_from_the_clean_face's_in_r²SCAN_eV": -0.45}, "lines": [{"line": "N 1s", "atom": "N1", "which_is": "N in pyridine, bonded to 2 C, and to Si of the surface", "atoms_like_it_with_itself": 1, "bond_lengths_ang": {"C": [1.44, 1.48], "surface Si": [1.75]}, "height_over_the_clean_face's_outermost_heavy_atom_ang": 0.9, "binding_energy_eV": {"r²SCAN": 403.67, "HSE06": 403.7, "PBEsol": 403.85}, "shifts": [{"from": "the substrate's own line", "eV": {"r²SCAN": 1.03, "HSE06": 1.04, "PBEsol": 1.04}, "initial-state_part_in_r²SCAN_eV": 0.72, "final-state_part_in_r²SCAN_eV": 0.31}, {"from": "free pyridine's N bonded to 2 C", "eV": {"r²SCAN": -0.91, "HSE06": -0.91, "PBEsol": -0.84}, "initial-state_part_in_r²SCAN_eV": 0.68, "final-state_part_in_r²SCAN_eV": -1.59}], "in_r²SCAN": {"bader_charge_without_and_with_the_hole_e": [-1.48, -1.3], "species'_gain_of_bader_electrons_with_the_hole": 0.48, "correction_for_the_hole's_images_already_included_eV": 1.95}}, {"line": "C 1s", "atom": "C2", "which_is": "C in pyridine, bonded to H, N and C, and to N of the surface", "atoms_like_it_with_itself": 2, "bond_lengths_ang": {"H": [1.11], "N": [1.48], "C": [1.51], "surface N": [1.48]}, "height_over_the_clean_face's_outermost_heavy_atom_ang": 0.2, "binding_energy_eV": {"r²SCAN": 291.71, "HSE06": 291.76, "PBEsol": 291.77}, "shifts": [{"from": "free pyridine's C bonded to H, N and C", "eV": {"r²SCAN": 0.37, "HSE06": 0.37, "PBEsol": 0.38}, "initial-state_part_in_r²SCAN_eV": 1.8, "final-state_part_in_r²SCAN_eV": -1.43}], "in_r²SCAN": {"bader_charge_without_and_with_the_hole_e": [0.63, -0.46], "species'_gain_of_bader_electrons_with_the_hole": 0.77, "range_of_the_like_atoms'_initial-state_shifts_from_this_one_eV": [0.0, 0.32], "correction_for_the_hole's_images_already_included_eV": 1.91}}, {"line": "C 1s", "atom": "C3", "which_is": "C in pyridine, bonded to H and 2 C, and to N of the surface", "atoms_like_it_with_itself": 1, "bond_lengths_ang": {"H": [1.09], "C": [1.56, 1.57], "surface N": [1.53]}, "height_over_the_clean_face's_outermost_heavy_atom_ang": 1.0, "binding_energy_eV": {"r²SCAN": 291.54, "HSE06": 291.61, "PBEsol": 291.64}, "shifts": [{"from": "free pyridine's C bonded to H and 2 C (the one at 291.01 eV in r²SCAN, 1.39 and 1.39 Å from its heavy neighbours)", "eV": {"r²SCAN": 0.53, "HSE06": 0.55, "PBEsol": 0.56}, "initial-state_part_in_r²SCAN_eV": 1.96, "final-state_part_in_r²SCAN_eV": -1.43}], "in_r²SCAN": {"bader_charge_without_and_with_the_hole_e": [0.34, -0.65], "species'_gain_of_bader_electrons_with_the_hole": 0.78, "correction_for_the_hole's_images_already_included_eV": 1.98}}, {"line": "C 1s", "atom": "C4", "which_is": "C in pyridine, bonded to H and 2 C, and to Si of the surface", "atoms_like_it_with_itself": 2, "bond_lengths_ang": {"H": [1.09], "C": [1.51, 1.57], "surface Si": [1.86]}, "height_over_the_clean_face's_outermost_heavy_atom_ang": 1.1, "binding_energy_eV": {"r²SCAN": 289.57, "HSE06": 289.63, "PBEsol": 289.74}, "shifts": [{"from": "free pyridine's C bonded to H and 2 C (the mean of 2 such atoms, at 290.70 eV in r²SCAN)", "eV": {"r²SCAN": -1.13, "HSE06": -1.11, "PBEsol": -1.07}, "initial-state_part_in_r²SCAN_eV": 0.36, "final-state_part_in_r²SCAN_eV": -1.49}], "in_r²SCAN": {"bader_charge_without_and_with_the_hole_e": [-0.67, -1.33], "species'_gain_of_bader_electrons_with_the_hole": 0.49, "range_of_the_like_atoms'_initial-state_shifts_from_this_one_eV": [0.0, 0.3], "correction_for_the_hole's_images_already_included_eV": 1.98}}, {"line": "Si 2p3/2", "atom": "Si5", "which_is": "surface Si bonded to 3 N, and to C of the species", "atoms_like_it_with_itself": 2, "bond_lengths_ang": {"N": [1.71, 1.73, 1.78], "species C": [1.86]}, "height_over_the_clean_face's_outermost_heavy_atom_ang": -0.3, "binding_energy_eV": {"r²SCAN": 106.83, "HSE06": 106.87, "PBEsol": 106.78}, "shifts": [{"from": "the substrate's own line", "eV": {"r²SCAN": 0.02, "HSE06": 0.05, "PBEsol": 0.06}, "initial-state_part_in_r²SCAN_eV": 0.04, "final-state_part_in_r²SCAN_eV": -0.02}], "in_r²SCAN": {"bader_charge_without_and_with_the_hole_e": [2.97, 2.63], "range_of_the_like_atoms'_initial-state_shifts_from_this_one_eV": [0.0, 0.07], "correction_for_the_hole's_images_already_included_eV": 1.87}}, {"line": "N 1s", "atom": "N6", "which_is": "surface N bonded to 2 Si, and to C of the species", "atoms_like_it_with_itself": 3, "bond_lengths_ang": {"Si": [1.71, 1.73], "species C": [1.53]}, "height_over_the_clean_face's_outermost_heavy_atom_ang": -0.3, "binding_energy_eV": {"r²SCAN": 402.86, "HSE06": 402.9, "PBEsol": 403.08}, "shifts": [{"from": "the substrate's own line", "eV": {"r²SCAN": 0.23, "HSE06": 0.24, "PBEsol": 0.27}, "initial-state_part_in_r²SCAN_eV": 0.09, "final-state_part_in_r²SCAN_eV": 0.14}], "in_r²SCAN": {"bader_charge_without_and_with_the_hole_e": [-1.88, -1.5], "range_of_the_like_atoms'_initial-state_shifts_from_this_one_eV": [-0.16, 0.0], "correction_for_the_hole's_images_already_included_eV": 1.87}}, {"line": "Si 2p3/2", "atom": "Si7", "which_is": "surface Si bonded to 3 N, and to N of the species", "atoms_like_it_with_itself": 1, "bond_lengths_ang": {"N": [1.73, 1.74, 1.76], "species N": [1.75]}, "height_over_the_clean_face's_outermost_heavy_atom_ang": -0.3, "binding_energy_eV": {"r²SCAN": 107.34, "HSE06": 107.38, "PBEsol": 107.24}, "shifts": [{"from": "the substrate's own line", "eV": {"r²SCAN": 0.53, "HSE06": 0.56, "PBEsol": 0.51}, "initial-state_part_in_r²SCAN_eV": 0.53, "final-state_part_in_r²SCAN_eV": 0.0}], "in_r²SCAN": {"bader_charge_without_and_with_the_hole_e": [3.04, 2.93], "correction_for_the_hole's_images_already_included_eV": 1.85}}], "agreement_of_the_functionals": {"shifts_whose_sign_they_agree_on": 7, "shifts_whose_sign_they_disagree_on": 0, "other_shifts_within_0.1_eV_of_zero_in_one_or_more": 1, "their_mean_span": "0.04 eV, or 7% of the shifts' mean size"}, "clean_face's_top_atoms'_binding_energies_in_r²SCAN_eV": ["N bonded to 3 Si, 0.0 Å deep: 404.16", "Si bonded to 3 N, 0.5 Å deep: 107.24", "N bonded to 2 Si, 0.2 Å deep: 401.74", "Si bonded to 4 N, 1.6 Å deep: 106.64", "N bonded to 3 Si, 1.7 Å deep: 402.12", "N bonded to 3 Si, 1.7 Å deep: 402.98"], "structure": {"about": "In Å, with z along the outward normal. The atoms with lines are numbered, and the rest of the species and the slab's nearest atoms follow.", "cell_ang": [[13.158, 0.0, 0.0], [-6.579, 11.395, 0.0], [0.0, 0.0, 20.0]], "atoms": ["N1 0.00 0.00 0.00", "C2 0.68 1.13 -0.67", "C3 -0.62 2.94 0.15", "C4 0.84 2.37 0.17", "Si5 -2.89 1.61 -1.15", "N6 -0.49 3.74 -1.15", "Si7 0.90 -0.98 -1.14", "C -1.73 1.86 0.29", "C -1.40 0.30 0.08", "H -0.77 3.66 0.95", "H -2.21 2.00 1.26", "H -1.85 -0.28 0.89", "H 0.04 1.42 -1.52", "H 1.33 2.19 1.13", "N 1.88 0.45 -1.20", "N -2.20 0.05 -1.19", "Si -1.46 3.85 -2.56", "N -2.51 2.46 -2.61", "Si 1.24 3.61 -1.15", "N -0.03 -1.06 -2.60", "N 1.92 -2.39 -0.87", "N -4.64 1.43 -0.90", "N 1.80 2.84 -2.61", "Si 2.48 1.23 -2.60", "N -2.46 5.24 -2.56", "Si 1.08 -3.82 -1.35", "N 1.95 5.21 -0.90", "N -0.47 3.79 -4.02", "Si -5.45 2.88 -1.35", "Si -2.91 1.61 -4.06", "Si 0.91 -0.99 -4.05", "Si -1.76 -0.85 -2.58", "Si 3.58 -2.40 -1.37", "Si -5.48 0.01 -1.38", "N -0.51 -3.77 -1.11", "N -4.63 4.24 -1.11", "N -0.02 6.51 -2.60", "N 1.92 0.42 -4.05"]}, "run_times": ["the ground state of a slab in VASP, in PBEsol and then r²SCAN and then HSE06, with its answer to a field (134 atoms): 1,380 s on 16 vCPUs (AMD EPYC).", "a core hole of a slab in VASP, in PBEsol and then r²SCAN and then HSE06, 7 runs (134 atoms): 629 to 1,149 s each on 16 vCPUs (AMD EPYC, Intel Xeon)."]}